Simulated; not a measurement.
{"material": "P4₂/nmc ZrO₂(100), distorted by relaxation, on P4₂/mnm IrO₂(100)", "what": "A dielectric film's permittivity, and the inverse capacitance of its ideal interface, calculated in r²SCAN+rVV10", "check_against_measurements": "The interface capacitance from this method failed its check against measurements, so it is only an ideal, abrupt interface's and shouldn't be taken for a real device's. On six measured capacitors it did worse than guessing, being about 60 m²/F too low for two of amorphous Al₂O₃, for which sapphire stood in, and from 7 too low to 9 too high for the others. The permittivities were far better than guessing, but also missed the bars that were set beforehand: the static one through a few crystals with soft modes, and the electronic one narrowly.", "cell": {"method": "Both lattices are from r²SCAN+rVV10 in VASP, and the electrode is strained to fit the film. This is the pair's smallest fit, whose faces needn't be those that would grow. The learned potential PET-MAD, with D3's dispersion, relaxed 32 placings and chose the endings and how the two lie. r²SCAN+rVV10 in our DFT code then relaxed the stack to 0.01 eV/Å, within any symmetry that it nearly had, and with the electrode's last 3 Å held where that potential left it. The DFT runs have no spin. It wasn't searched for unstable modes, and nothing tests whether the two would react.", "film": {"bulk_lattice_lengths_A": [3.596, 3.596, 5.201], "atoms": 117, "thickness_between_outer_atoms_A": 22.8, "plane_at_the_interface_before_relaxing": "3 Zr and 6 O"}, "electrode": {"bulk_lattice_lengths_A": [4.47, 4.47, 3.159], "atoms": 72, "thickness_between_outer_atoms_A": 13.1, "plane_at_the_interface_before_relaxing": "4 O", "strain_in_the_plane": "+0.8% and −1.5%"}, "shortest_distance_across": "1.94 Å, from the electrode's Ir to the film's O"}, "warnings": ["Some of these results are doubtful; see the notes after them."], "definitions": "The permittivity is along the film's normal. For a film of thickness t, 1/C per area is t/(ε ε₀) plus this one interface's inverse capacitance, and a capacitor's other interface adds its own. t counts from where the film would begin if all its atoms had the density of its middle, and each Å by which that plane is moved into the film adds 11.29/ε m²/F. A negative value only means that the film acts thinner than t. The added oxide thickness is the same quantity in Å of SiO₂. The electrode's imperfect screening is included. A small part of that, the Fermi level's rise within its bands, was worked out from its levels outside the program. Here t counts from 0.67 Å above the electrode's highest atom. Our DFT code's own output counts t from the input's dielectric_boundary, midway between the two sides, and lacks that small part, so it prints another value.", "with_relaxed_ions": {"method": "r²SCAN+rVV10, on 4×3 k-points with 0.15 eV of Gaussian smearing. A charged sheet over the film draws in 3×10¹² electrons per cm², and the values come from a straight line through the potential's change in the film. The ions relax in its field, at 0 K, with the film free along its normal and in shear but clamped in its plane. Constant forces cancel those that the first relaxation left.", "program": "Our DFT code (PAW, 500 eV)", "known_error": "The permittivity was a median of 4% from measurements at room temperature, on 39 crystals, but four of the five measured above 30 came out 18 to 110% too high. The inverse capacitance failed its check, and in trials on about 40 stacks a thicker film, a tighter relaxation or an electrode's finer k-mesh moved it by up to 0.8 m²/F, but for one that then fell into another structure.", "warnings": ["Some of these results are doubtful; see the notes after them."], "why_null": "The film is too thin or uneven for one permittivity, which varies by 25% in its middle.", "errors_from_the_lines_bend_and_any_leak_alone": {"permittivity": 10.0, "inverse_capacitance_m2_per_F": 0.6}, "static_permittivity": null, "inverse_interface_capacitance_m2_per_F": 1.3, "added_oxide_thickness_A": 0.4, "notes_on_the_results": {"warnings": ["The gate stack's results may be inaccurate because the permittivity varies by 24.9% near the middle of the film. Use a thicker film of one material.", "So high a permittivity rests on a soft mode, and is very sensitive to the lattice and the temperature."]}}, "with_frozen_ions": {"method": "r²SCAN+rVV10, on 4×3 k-points with 0.15 eV of Gaussian smearing. A charged sheet over the film draws in 3×10¹² electrons per cm², and the values come from a straight line through the potential's change in the film. The ions are frozen.", "program": "Our DFT code (PAW, 500 eV)", "known_error": "The permittivity was 5% too high on average, against 36 measured crystals. This inverse capacitance wasn't compared with measurements. A k-mesh twice as fine moved it by up to 0.3 m²/F on ten electrodes. VASP repeated it within 0.5 on five of the six stacks that had a value in both codes.", "errors_from_the_lines_bend_and_any_leak_alone": {"permittivity": 0.03, "inverse_capacitance_m2_per_F": 0.2}, "electronic_permittivity": 5.26, "inverse_interface_capacitance_m2_per_F": 2.3, "added_oxide_thickness_A": 0.8}, "bulk_crystal": {"method": "The dielectric response of the film's bulk crystal in r²SCAN+rVV10, along the film's normal, at 0 K and in a fixed cell", "program": "our DFT code", "known_error": "Against measurements, the electronic value was 5% too high on average (41 crystals). The static one was a median of 5% off (43), but up to 60% too high where a mode is soft, and over three times too high in rutile.", "warnings": ["Some of these results are doubtful; see the notes after them."], "pressure_at_this_lattice_GPa": -0.3, "static_permittivity": 65.0, "electronic_permittivity": 5.29, "notes_on_the_results": {"warnings": ["The static dielectric tensor may be off by 0.1% because a polar mode is soft. Rerun with .accuracy('high') and without any SCF tolerance, then compare the two tensors."]}}, "structure": {"about": "As relaxed above. The first 117 atoms are the film's.", "cell_in_the_plane_A": [[3.596, 5.201], [-7.192, 5.201]], "symbols": "Zr O O Zr O O Zr O O Zr O O Zr O O Zr O O Zr O O Zr O O Zr O O Zr O O Zr O O Zr O O Zr O O Zr O O Zr O O Zr O O Zr O O Zr O O Zr O O Zr O O Zr O O Zr O O Zr O O Zr O O Zr O O Zr O O Zr O O Zr O O Zr O O Zr O O Zr O O Zr O O Zr O O Zr O O Zr O O Zr O O Zr O O Zr O O Zr O O O Ir O O Ir O O Ir O O Ir O O Ir O O Ir O O Ir O O Ir O O Ir O O Ir O O Ir O O Ir O O Ir O O Ir O O Ir O O Ir O O Ir O O Ir O O Ir O O Ir O O Ir O O Ir O O Ir O O Ir O", "positions_A": "-3.59 6.68 42.02; -1.80 5.54 42.38; -1.80 7.99 42.32; -1.80 4.14 40.81; -3.59 5.30 40.55; -3.59 7.96 40.47; -3.60 7.31 38.45; -1.80 6.31 38.54; -5.39 3.67 38.71; -1.80 4.80 36.95; -3.60 5.86 36.80; -3.59 8.49 36.82; -3.59 7.53 34.93; -1.80 6.52 34.99; -5.40 3.92 35.04; -1.79 4.98 33.27; -3.58 6.03 33.21; -3.59 8.63 33.21; -3.59 7.62 31.38; -1.80 6.59 31.38; -5.39 3.99 31.43; -1.81 5.04 29.63; -3.62 6.09 29.61; -3.59 8.69 29.61; -3.62 7.64 27.82; -1.84 6.65 27.82; -5.30 4.03 27.84; -1.80 5.14 25.99; -3.65 6.13 26.00; -3.56 8.74 26.12; -3.55 7.76 24.22; -1.70 6.81 24.56; -5.48 4.13 24.28; -1.91 4.81 22.12; -3.35 6.15 22.75; -3.54 8.82 22.21; -3.53 7.63 20.57; -2.87 5.70 20.29; -1.67 8.36 19.95; 0.00 1.48 42.02; -5.39 5.54 42.39; 1.80 2.79 42.32; -5.39 4.14 40.82; 0.00 0.10 40.55; 0.00 2.76 40.47; 0.00 2.11 38.45; -5.40 6.31 38.55; 1.80 3.67 38.71; -5.39 4.79 36.96; 0.00 0.66 36.79; 0.00 3.29 36.81; 0.00 2.32 34.94; -5.39 6.53 34.96; 1.81 3.91 35.04; -5.39 4.99 33.27; -0.01 0.82 33.21; 0.01 3.43 33.22; 0.00 2.42 31.38; -5.38 6.60 31.44; 1.79 3.99 31.42; -5.40 5.04 29.67; 0.01 0.88 29.68; -0.03 3.49 29.62; -0.02 2.54 27.77; -5.45 6.63 27.79; 1.75 4.02 27.84; -5.44 5.11 26.11; -0.05 0.97 25.92; -0.01 3.54 25.93; -0.12 2.46 24.16; -5.40 6.75 24.17; 2.03 4.12 24.27; -5.30 5.29 22.58; -0.09 0.90 22.61; 0.37 3.53 22.42; -0.06 2.07 20.76; -5.29 6.79 21.18; 0.01 3.65 19.62; 0.00 6.68 42.02; 1.80 5.54 42.39; -1.80 2.79 42.32; 1.80 4.14 40.81; 0.00 5.30 40.55; -3.59 2.76 40.47; 0.00 7.31 38.45; -1.79 1.11 38.55; -1.80 3.67 38.70; 1.80 4.79 36.96; 0.00 5.85 36.80; -3.60 3.29 36.82; -3.60 2.33 34.93; -1.80 1.32 34.97; -1.80 3.91 35.04; 1.79 4.98 33.27; -0.01 6.03 33.21; -3.60 3.43 33.21; -3.60 2.42 31.38; -1.81 1.39 31.41; -1.78 4.00 31.43; 1.80 5.07 29.66; 0.00 6.09 29.59; -3.54 3.48 29.62; -3.59 2.46 27.78; -1.74 1.44 27.87; -1.78 4.05 27.79; 1.79 5.08 26.09; 0.04 6.07 26.25; -3.53 3.54 25.97; -0.09 7.87 24.13; -2.01 1.43 24.14; -1.80 4.09 24.07; 1.69 5.10 22.55; -0.23 6.08 22.18; -3.99 3.64 22.27; 0.13 7.39 20.56; 1.92 5.95 20.21; -1.83 2.86 21.59; -2.08 8.88 6.00; -3.43 7.90 6.99; -3.29 9.74 7.82; -2.40 7.13 8.41; -0.76 7.92 9.24; -4.56 8.72 10.09; -1.87 8.73 10.65; -3.47 7.92 11.50; -3.27 9.71 12.35; -2.39 7.13 12.91; -0.78 7.93 13.75; -4.54 8.72 14.61; -1.85 8.72 15.20; -3.48 7.92 16.04; -3.32 9.76 16.87; -2.43 7.11 17.48; -0.77 7.91 18.17; -4.53 8.66 19.09; 1.52 6.28 6.00; 0.17 5.30 6.99; 0.30 7.14 7.82; 1.20 4.53 8.41; 2.83 5.32 9.24; -0.96 6.12 10.10; 1.73 6.12 10.66; 0.13 5.32 11.51; 0.31 7.12 12.35; 1.23 4.51 12.91; 2.84 5.31 13.75; -0.96 6.12 14.57; 1.74 6.12 15.15; 0.12 5.33 15.97; 0.27 7.17 16.71; 1.19 4.54 17.39; 2.76 5.34 18.30; -0.73 6.10 18.97; -3.88 6.28 6.00; -5.23 5.30 6.99; -5.09 7.14 7.82; -4.20 4.53 8.41; -2.56 5.32 9.24; -6.36 6.12 10.09; -3.66 6.12 10.65; -5.27 5.32 11.50; -5.07 7.11 12.35; -4.19 4.52 12.91; -2.58 5.33 13.74; -6.34 6.11 14.61; -3.66 6.12 15.18; -5.26 5.33 16.05; -5.10 7.12 16.84; -4.20 4.58 17.51; -2.47 5.27 18.33; -6.44 6.15 19.10; -0.28 3.68 6.00; -1.63 2.70 6.99; -1.50 4.54 7.82; -0.60 1.93 8.41; 1.03 2.72 9.24; -2.76 3.52 10.10; -0.06 3.52 10.66; -1.67 2.72 11.51; -1.48 4.52 12.35; -0.57 1.91 12.91; 1.04 2.71 13.76; -2.76 3.53 14.56; -0.05 3.52 15.16; -1.68 2.73 15.97; -1.54 4.56 16.75; -0.66 1.95 17.42; 0.97 2.75 18.20; -2.69 3.40 19.03"}, "notes_on_the_results": {"warnings": ["In the film's middle, bonds have changed by 0.05 Å rms and the spacing by +0.1%. So it is no longer quite the named crystal.", "At the interface, 1 O of the film's atoms lost at least half of their bonds within it."]}, "run_times": ["structure search with the learned potential PET-MAD and D3 (189 atoms): 570 s on 16 vCPUs (AMD EPYC).", "r²SCAN+rVV10 relaxation of the stack in our DFT code (189 atoms): 562 s on 32 vCPUs (AMD EPYC).", "r²SCAN+rVV10 gating of the stack with frozen ions in our DFT code (189 atoms): 583 s on 32 vCPUs (AMD EPYC).", "r²SCAN+rVV10 gating of the stack with relaxed ions in our DFT code (189 atoms): 4,047 s on 60 vCPUs (Intel Xeon).", "r²SCAN+rVV10 dielectric response of the bulk crystal in our DFT code (6 atoms): 16 s on 16 vCPUs (AMD EPYC)."]}